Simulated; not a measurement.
{"formula": "C15H18ClNO", "space_group": "P-1", "property": "relaxed structure and formation energy", "method": {"name": "r²SCAN+rVV10", "program": "dft", "known_error": "On molecular and organic crystals with hydrogen in our tests, none with a Hubbard U, it put 14 formation energies 0.1 eV per atom below their measured enthalpies, and made volumes 5% too small, on average. Its competing phases and elements may have used any of our builds. Put on one zero, their energies agreed within 0.13 meV per atom in nine of ten, but about one magnetic run in fifty ended in another state."}, "notes": ["The hull is built from a list of measured and predicted phases of these elements, in the same method. Most of those were relaxed by a learned potential and then loosely by DFT, which in a few left the potential's cell as it was.", "The formation energy leaves out zero-point energy, which matters with so much hydrogen.", "The cohesive energy is relative to free atoms, and not to free molecules.", "An organic compound can lie far above the hull and still keep, since its bonds change only over high barriers.", "The groups are judged by their atoms' distances, and leave out bonds to metals.", "A label such as C1 counts that element's sites, in the structure's order.", "The formation energy is relative to graphite, H₂ molecules, O₂ molecules, N₂ molecules and Cl₂ molecules.", "Our list of phases has no other structure of this formula, so none was compared.", "In a crystal of molecules, the gap in r²SCAN+rVV10 was typically 35 to 45% narrower than by G₀W₀ in our tests."], "values": {"formation_energy_eV_per_atom": -0.079, "energy_above_hull_meV_per_atom": 235, "cohesive_energy_eV_per_atom": 4.71, "band_gap_eV": 3.97, "gap_is_direct": false, "least_direct_gap_eV": 3.99, "density_g_per_cm3": 1.38, "volume_Å3_per_atom": 8.83, "magnetic_order": "none", "covalent_groups_of_non_metals_per_formula_unit": {"C15H18ClNO": 1}, "dimensions_of_bonding": 0, "is_polar": false, "nearest_neighbours_Å": {"C–H": 1.08, "C–C": 1.34, "O–N": 1.43, "C–Cl": 1.75}, "neighbours": {"C1, C14 and C15": "3 H at 1.09 to 1.10 Å and 1 C at 1.49 to 1.50 Å", "C2, C7 and C12": "1 H at 1.08 to 1.09 Å and 2 C at 1.34 to 1.49 Å (C–C–C 119 to 126°)", "C3": "1 H at 1.09 Å, 2 C at 1.49 and 1.55 Å and 1 N at 1.50 Å", "C4": "2 C at 1.40 and 1.41 Å and 1 N at 1.44 Å", "C5": "2 C at 1.39 and 1.40 Å (123° apart) and 1 Cl at 1.75 Å", "C6, C8 and C10": "3 C at 1.34 to 1.50 Å", "C9": "1 H at 1.09 Å, 1 O at 1.45 Å and 2 C at 1.52 and 1.53 Å", "C11 and C13": "2 H at 1.09 to 1.10 Å (107 to 109° apart) and 2 C at 1.50 to 1.55 Å (C–C–C 103 to 110°)", "H1, H2, H3, H4, H5, H6, H7, H8, H9, H10, H11, H12, H13, H14, H15, H16, H17 and H18": "1 C at 1.08 to 1.10 Å", "O": "1 N at 1.43 Å and 1 C at 1.45 Å (N–O–C 104°)", "N": "1 O at 1.43 Å and 2 C at 1.44 and 1.50 Å", "Cl": "1 C at 1.75 Å"}, "lowest_mixture_of_other_formulas": [{"formula": "CH4", "space_group": "I-43m", "share_of_atoms": 0.417, "formation_energy_eV_per_atom": -0.258, "structure_is_from": "the Materials Project"}, {"formula": "C", "share_of_atoms": 0.333}, {"formula": "NH4Cl", "space_group": "P-43m", "share_of_atoms": 0.167, "formation_energy_eV_per_atom": -0.706, "structure_is_from": "the Materials Project"}, {"formula": "H2O", "space_group": "R-3", "share_of_atoms": 0.083, "formation_energy_eV_per_atom": -1.067, "structure_is_from": "the Materials Project"}], "energy_above_that_mixture_meV_per_atom": 235}, "structure": {"cell": {"a": 5.232, "b": 9.199, "c": 13.427, "alpha": 94.31, "beta": 94.68, "gamma": 97.63}, "sites": [["C", "2i", -0.0006, 0.325, 0.0481], ["C", "2i", 0.0152, 0.7826, 0.1262], ["C", "2i", 0.039, 0.1146, 0.7896], ["C", "2i", 0.0616, 0.3123, 0.6756], ["C", "2i", 0.0827, 0.572, 0.6731], ["C", "2i", 0.0933, 0.2285, 0.9683], ["C", "2i", 0.1378, 0.4455, 0.3939], ["C", "2i", 0.1582, 0.7091, 0.3934], ["C", "2i", 0.153, 0.9746, 0.3772], ["C", "2i", 0.1876, 0.4535, 0.7111], ["C", "2i", 0.2094, 0.9752, 0.2671], ["C", "2i", 0.2567, 0.5864, 0.4266], ["C", "2i", 0.2807, 0.862, 0.4328], ["C", "2i", 0.3046, 0.1446, 1.0043], ["C", "2i", 0.4233, 0.4733, 0.7842], ["H", "2i", 0.0625, 0.7392, 0.8905], ["H", "2i", 0.1669, 0.0382, 0.816], ["H", "2i", 0.1627, 0.6224, 0.9808], ["H", "2i", 0.1685, 0.7167, 0.1435], ["H", "2i", 0.1542, 0.4108, 0.0817], ["H", "2i", 0.2096, 0.3493, 0.4211], ["H", "2i", 0.187, 0.0834, 0.4184], ["H", "2i", 0.2246, 0.0496, 0.0423], ["H", "2i", 0.2385, 0.0863, 0.243], ["H", "2i", 0.2574, 0.8786, 0.513], ["H", "2i", 0.4125, 0.1046, 0.9444], ["H", "2i", 0.3706, 0.4862, 0.8613], ["H", "2i", 0.3812, 0.923, 0.2543], ["H", "2i", 0.4273, 0.6022, 0.4798], ["H", "2i", 0.4418, 0.2136, 0.0599], ["H", "2i", 0.4439, 0.4297, 0.2287], ["H", "2i", 0.4883, 0.8756, 0.4246], ["H", "2i", 0.5212, 0.3762, 0.7771], ["O", "2i", 0.1248, 0.0724, 0.6283], ["N", "2i", 0.1736, 0.1873, 0.7085], ["Cl", "2i", 0.2388, 0.7515, 0.7049]], "relaxed_in": "r²SCAN+rVV10", "before_relaxation": {"source": "a measured one from the Crystallography Open Database", "space_group": "P-1", "cell": {"a": 5.289, "b": 9.308, "c": 13.551, "alpha": 94.55, "beta": 94.68, "gamma": 97.3}, "sites": [["C", "2i", 0.0118, 0.3198, 0.0419], ["C", "2i", 0.0228, 0.7874, 0.1299], ["C", "2i", 0.025, 0.1133, 0.785], ["C", "2i", 0.0537, 0.3116, 0.6754], ["C", "2i", 0.078, 0.5666, 0.6755], ["C", "2i", 0.0935, 0.2218, 0.9616], ["C", "2i", 0.1346, 0.4484, 0.3918], ["C", "2i", 0.1593, 0.707, 0.3937], ["C", "2i", 0.1598, 0.9689, 0.3799], ["C", "2i", 0.1787, 0.4489, 0.7122], ["C", "2i", 0.2193, 0.9699, 0.2723], ["C", "2i", 0.2514, 0.585, 0.4258], ["C", "2i", 0.2817, 0.8571, 0.4342], ["C", "2i", 0.3029, 0.1396, 0.9932], ["C", "2i", 0.4103, 0.4665, 0.7857], ["H", "2i", 0.0417, 0.7371, 0.9038], ["H", "2i", 0.1309, 0.0404, 0.811], ["H", "2i", 0.1319, 0.6335, 0.9848], ["H", "2i", 0.148, 0.7245, 0.1416], ["H", "2i", 0.1551, 0.3945, 0.067], ["H", "2i", 0.1995, 0.3651, 0.4145], ["H", "2i", 0.2074, 0.0678, 0.416], ["H", "2i", 0.2418, 0.0697, 0.0392], ["H", "2i", 0.2517, 0.0706, 0.253], ["H", "2i", 0.2602, 0.8719, 0.5061], ["H", "2i", 0.3582, 0.0874, 0.9348], ["H", "2i", 0.3595, 0.486, 0.8529], ["H", "2i", 0.37, 0.92, 0.2605], ["H", "2i", 0.3984, 0.596, 0.4723], ["H", "2i", 0.4474, 0.2071, 0.0266], ["H", "2i", 0.4672, 0.4521, 0.2297], ["H", "2i", 0.4673, 0.8679, 0.4261], ["H", "2i", 0.4901, 0.377, 0.782], ["O", "2i", 0.1146, 0.0743, 0.6266], ["N", "2i", 0.1629, 0.1869, 0.7076], ["Cl", "2i", 0.2308, 0.7423, 0.7107]]}}, "measured": ["Measured at 120 K: a = 5.289 Å, b = 9.308 Å, c = 13.551 Å, α = 94.55°, β = 94.68° and γ = 97.30° (Acosta et al., Acta Crystallographica C, 2010; COD 2017636). The relaxed volume is 3.2% smaller. In the measured cell, the relaxed fractional coordinates put every atom but H within 0.16 Å of its measured place, and every H within 0.46 Å. A measured place of H is often rough, above all where it was found with X-rays, which hardly see H and put it too near the atom that it is bonded to."], "notes_on_the_results": {"notes": ["DFT reaches this structure both by itself and after a learned potential has taken the relaxation's first steps. No distortion of lower symmetry was looked for, except any that an order of spins or orbitals brings, so the crystal may be unstable against one.", "The strongest bonds, judged by their lengths, form separate C₁₅H₁₈ONCl groups, and the shortest contact between those is H–H at 2.17 Å. Between atoms other than H it is C–O at 3.27 Å.", "No moments survive from a start with parallel spins.", "The band gap is indirect, from the zone-boundary point k = (0.5, 0, −0.5) to the zone-boundary point k = (0.5, −0.5, 0). The least direct gap lies at the zone-boundary point k = (0.5, 0, 0). Here k is in the reciprocal axes of the conventional cell."]}, "run_times": {"relaxation_and_ground_state": ["The learned potential PET-MAD, first guess at the structure, which DFT may not use (72 atoms): 50 s on 4 vCPUs (AMD EPYC).", "r²SCAN+rVV10 single point, 2 runs (72 atoms, 16 k-points, spin-polarised): 12 to 15 s each on 16 vCPUs (AMD EPYC).", "r²SCAN+rVV10 relaxation, 4 runs (72 atoms): from 25 s (16 k-points, 15 steps) to 39 s (72 k-points, 2 steps) on 16 vCPUs, summing to 2.2 min.", "r²SCAN+rVV10 single point with band energies, 2 runs (72 atoms, 16 k-points): 14 s (bands at 75 k-points) and 28 s (bands at 37 k-points) on 16 vCPUs.", "Together these used 57 vCPU-minutes."]}}